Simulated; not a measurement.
{"formula": "Sr3RhSn2", "space_group": "Pnma", "property": "orbital make-up of the electronic states", "method": {"name": "r²SCAN, with Löwdin's projections of the states", "program": "our DFT code", "known_error": "In our tests on 61 crystals, our DFT code and VASP agreed within 0.05 eV on a centre and 1 point on a share nine times in ten, but another choice of orbitals often changes a share by 10 to 60% of itself, and typically moves a centre by 0.1 eV, or by 0.3 for an early metal's d and 0.7 for a metal's p."}, "notes": ["Our DFT code projects the states on free atoms' orbitals, made orthogonal by Löwdin's method, and our own script averages over energy, so counts and shares are approximate.", "A shell's centre is the mean energy of the middle 80% of its filled states, over all its element's atoms, and its marks are the means around their 10% and 90% points. Its count includes its share of the bonds, so a formally empty shell has one too.", "Energies are from the Fermi level, and states are counted down to −12 eV, or −17 for Sn 5s and Sn 5p. A shell may have gaps between its marks, so its centre is a mean and needn't be a level. Weight in a distant band can pull a mark far out, and the centre too.", "Densities of states are of both spins, and are converged to about 5%, except beside narrow peaks and in dips. Those at the Fermi level are averaged over about 0.1 eV, so beside a steep edge they take in its tail.", "The rest of the states lies in shells that aren't named, such as most elements' outer s, or in no orbital, as between the atoms. Most metals' empty p shells aren't projected on, so their neighbours' counts and shares take in part of that weight.", "The empty d shell of Sr is projected on for the shares, and not for the counts.", "The d shell of Sr is wide enough to take in part of the neighbours' states, so its weight at the Fermi level can be too high.", "These states are calculated without spin–orbit coupling, which would split Sn 5p."], "structure": {"cell": {"a": 12.893, "b": 4.752, "c": 12.89}, "sites": [["Sr", "4c", 0.0664, 0.25, 0.1176], ["Sr", "4c", 0.2082, 0.25, 0.7983], ["Sr", "4c", 0.3924, 0.25, 0.0532], ["Rh", "4c", 0.1176, 0.25, 0.3584], ["Sn", "4c", 0.285, 0.25, 0.4855], ["Sn", "4c", 0.4612, 0.25, 0.8041]], "relaxed_in": "r²SCAN", "starting_structure": "a calculated one from the Alexandria database"}, "values": {"filled_shells": {"Rh 4d": {"electrons_per_atom": 8.7, "centre_eV": -1.91, "lower_mark_eV": -2.8, "upper_mark_eV": -0.7}, "Sn 5s": {"electrons_per_atom": 1.7, "centre_eV": -7.06, "lower_mark_eV": -7.7, "upper_mark_eV": -4.7}, "Sn 5p": {"electrons_per_atom": 3.7, "centre_eV": -1.56, "lower_mark_eV": -3.0, "upper_mark_eV": -0.3}}, "states_at_the_fermi_level_per_eV_per_atom": 0.52, "mean_states_per_eV_per_atom_in_ranges_from_the_fermi_level": {"−1.5 to 0 eV": 0.75, "−0.3 to 0 eV": 0.75, "0 to 0.3 eV": 0.51, "0 to 1.5 eV": 0.55}, "shares_at_the_fermi_level_percent": {"Sn 5p": 43, "Sr 4d": 29, "Rh 4d": 22, "Sn 5s": 1, "the rest": 5}, "states_at_the_fermi_level_per_eV_per_atom_of_its_element": {"Sr 4d": 0.3, "Rh 4d": 0.69, "Sn 5s": 0.012, "Sn 5p": 0.68}}, "ground_state": {"method": "r²SCAN", "program": "our DFT code", "energy_above_hull_meV_per_atom": 83, "magnetic_order": "none"}, "notes_on_the_results": {"notes": ["Within 1.5 eV of the Fermi level the density of states, per eV and atom and averaged over about 0.1 eV, is highest (1.03) at −0.50 eV. It stays above half of that from −2.23 to +0.03 eV, which reaches beyond those 1.5 eV. Within 1.5 eV of the Fermi level it is lowest (0.32) at +1.45 eV."]}, "run_times": {"this_property": ["Our DFT code, r²SCAN single point with density of states, 2 runs (24 atoms, 72 k-points, 350-point k-mesh for the density of states): 2.4 to 2.7 min each on 16 vCPUs (Intel Xeon).", "Of these, the runs added for the analysis of the shells (methods run: r²SCAN) used 39 vCPU-minutes.", "Of these, the runs added for the analysis of the Fermi level (methods run: r²SCAN) used 43 vCPU-minutes.", "A calculation may also rest on runs that weren't added for it."]}}